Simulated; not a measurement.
{"formula": "Tl3Np3TiS8", "space_group": "R-3m", "property": "band gap", "method": {"name": "HSE06, without phonons or spin–orbit coupling", "program": "dft", "known_error": "We have no test on such magnets, and in our tests on four magnetic dioxides of actinides HSE06 missed the measured gap by 0.3 eV on average."}, "notes": ["Spin–orbit coupling, which is left out, may narrow or close this gap.", "In our tests on 202 insulators with thallium, it took 0.15 eV off the gap in the median, and up to 1.0.", "HSE06 can hold up moments and open a false gap in a compound that is really a metal, as many with one d electron or a mixed valence are.", "HSE06 with spin–orbit coupling isn't set up here for magnets.", "Coordinates of k are in the reciprocal axes of the conventional cell.", "The remaining notes are on the crystal's structure and ground state.", "A partly filled 5f shell has several states in r²SCAN, and a calculation can end in one that is up to 0.1 eV per atom above the lowest, with another gap and another ranking of the magnetic orders.", "The ground state's moments on neptunium are the spins alone, without the orbital moments that spin–orbit coupling brings. The real moments on neptunium, and their order, may be quite different, or they may vanish.", "r²SCAN puts the filled 5f levels of neptunium too high and the empty ones too low, which can close a gap, and then makes its magnetic order unreliable.", "r²SCAN+rVV10 can give a metal moments that are too large, or that the real one lacks, and can choose the wrong order."], "caution": "The crystal's structure or ground state is in some doubt; see the notes after the results.", "structure": {"cell": {"a": 7.909, "c": 22.413}, "sites": [["Tl", "9d", 0.5, 0, 0.5], ["Np", "9e", 0.5, 0, 0], ["Ti", "3a", 0, 0, 0], ["S", "6c", 0, 0, 0.2647], ["S", "18h", 0.1517, 0.8483, 0.063]], "relaxed_in": "r²SCAN+rVV10", "starting_structure": "a calculated one from the Alexandria database"}, "values": {"band_gap_eV": 0.22, "gap_type": "direct", "valence_top_at": "zone-boundary point k = (0, 0, 1.5)", "conduction_bottom_at": "zone-boundary point k = (0, 0, 1.5)", "least_direct_gap_eV": 0.22, "band_gap_with_spin_orbit_eV": null}, "ground_state": {"method": "r²SCAN+rVV10", "program": "dft", "energy_above_hull_meV_per_atom": 58, "band_gap_eV": 0.0, "band_gap_with_spin_orbit_eV": 0.0, "magnetic_order": "ferromagnetic"}, "notes_on_the_results": {"notes": ["Both edges belong to the majority spin.", "The remaining notes are on the crystal's structure and ground state.", "The Ti ions lie on a symmetry axis and, by a rough count from the net moment, may have their d level partly filled, and no run started from a Jahn–Teller distortion that alternates from ion to ion. So r²SCAN+rVV10 could have missed a gap that needs such a distortion, or an order of the orbitals or charges.", "The ground state's bands, in r²SCAN+rVV10, touch or overlap only slightly, and that functional can close a real gap.", "Spin–orbit coupling takes the ground state's density of states at the Fermi level from 0.12 to 0.23 per eV per atom."]}, "run_times": {"this_property": ["HSE06 single point with band energies, 2 runs (15 atoms, 50 k-points, spin-polarised): 26 min (bands at 3 k-points) and 26 min (bands at 5 k-points) on 16 vCPUs (Intel Xeon).", "HSE06 single point with band energies (15 atoms, 50 k-points, bands at 5 k-points, spin-polarised): 11 min on 32 vCPUs (Intel Xeon).", "PBEsol+U single point, 2 runs (15 atoms, 2×2×2 k-mesh, spin-polarised): 26 to 60 s each on 4 vCPUs (Intel Xeon).", "PBEsol+U search for the lowest filling of the orbitals (15 atoms, 2×2×2 k-mesh, spin-polarised, light settings): 4.5 min on 4 vCPUs (Intel Xeon).", "Together these used 20 vCPU-hours."]}}